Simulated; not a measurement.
{"material": "MoIr₃ on GaN(10-10)", "family": "contacts to nitride semiconductors", "design": {"semiconductor": "GaN", "face": "(10-10)", "contact": "MoIr3"}, "name": "MoIr₃ on GaN(10-10)", "semiconductor": "GaN", "semiconductor_face": "(10-10)", "contact": "MoIr3", "contact_structure": "relaxed from COD 1523680", "contact_space_group": "P6_3/mmc", "spin": "none, so any magnetic order is left out", "terminating_element": null, "segregated_element": null, "method": "Periodic cells of alternating semiconductor and contact, each with two interfaces and its own orientation of the contact, which takes the strain. The learned potential PET-MAD chose each cell's endings and arrangement. Our DFT code then relaxed all but the semiconductor's middle in r²SCAN (PAW, 480 eV). A barrier joins r²SCAN's Fermi level to the bulk's HSE06 band edges through the electrostatic potential in that middle, with spin–orbit coupling in the valence edge. It and the interface energy are means of the cell's two interfaces. The interface energy is against the bulk semiconductor and the strained contact, whose strain energy is the learned potential's, at the chemical potentials given, which are in the middle of any range that is left free, and against the pure element for any added atoms. That with no reservoir has each cell at the potentials that favour it least, of those that the two crystals allow. A relaxation has settled once its forces are under 0.12 eV/Å and the next step promises under 0.03 eV, or once they are under 0.35 eV/Å and two steps have gained under 0.03 eV.", "check_against_measurements": {"summary": "This method failed its comparison with measurements on such contacts. Against published electron barriers of 13 contacts on GaN and AlN, it was 1.16 eV off (root mean square), though studies of n-type and p-type layers differ by more than that among themselves. Within one study, the difference between two contacts was 1.00 eV off, which is worse than the 0.42 eV of predicting none. AlGaN₂, BN, most compounds and interface energies are unchecked. That comparison came before the search was made to favour stoichiometric faces, and a rerun of most of its cases was still worse than predicting none. The calculated gaps of GaN and AlN are 3.15 and 5.61 eV, against a measured 3.43 (Liu et al., MRS Proceedings) and 6.02 (Physical Review B 82, 075208, 2010). So these values are this method's, and aren't known to be a real contact's.", "properties": {}}, "notes": ["every interface is clean and at 0 K; the search lets the outer 3 to 4 Å of each crystal mix, which for a reactive metal can take up most or all of the contact, as that may be only 11 Å thick", "the search is short and can miss the lowest arrangement, and the barriers have no image lowering or band bending", "the k-mesh is shifted to leave out the zone's centre, so states at a band's very edge aren't sampled; a negative barrier means that the Fermi level lies in the band, and its size is rough", "VASP supplied the band edges' small steps from the k-mesh to the true extrema, and the spin–orbit shift", "in choosing the cells, any more or less N than a stoichiometric face has was priced at whichever end of the semiconductor's range of chemical potentials favours it least"], "electron_barrier_eV": 1.35, "hole_barrier_eV": 1.8, "hse06_band_gap_eV": 3.15, "interface_energy_J_per_m2": 2.44, "interface_energy_with_no_reservoir_J_per_m2": 2.48, "values_are": "means over the cells", "cells_without_a_result": 0, "barrier_standard_error_eV": 0.16, "barrier_standard_error_is": "from the 0.27 eV by which such a contact's cells usually scatter", "chemical_potentials_against_the_elements_eV": {"Ga": -0.65, "N": -0.65, "Mo": -0.72, "Ir": -0.24}, "cells": [{"contact_face": "(0001)", "contact_strains_percent": [0.4, -5.6], "area_angstrom2": 49.7, "formula": "Ga48Ir36Mo12N48", "electron_barrier_eV": 1.31, "hole_barrier_eV": 1.84, "interface_energy_J_per_m2": 2.59, "k_mesh": [6, 4, 1], "largest_force_eV_per_angstrom": 0.116, "relaxation_settled": true, "thickest_mixed_layer_angstrom": 0.0, "contact_atoms": 48, "contact_atoms_over_3.6_angstrom_from_the_semiconductors": 32, "structure_from_the_learned_potential": {"lattice_angstrom": [[0.0, 5.194, 0.0], [-9.565, 0.0, 0.0], [-3.156, -2.566, 35.94]], "species": ["Mo", "Ir", "Mo", "Ir", "Ir", "Ir", "Ir", "Ir", "Ir", "Mo", "Ir", "Ir", "Ir", "Mo", "Ir", "Ir", "N", "Ga", "Ga", "N", "N", "Ga", "Ga", "N", "Ga", "Ga", "N", "N", "N", "Ga", "N", "Ga", "N", "Ga", "N", "N", "Ga", "Ga", "N", "Ga", "Ga", "N", "Ga", "N", "Ga", "N", "Ga", "N", "Ga", "N", "Ga", "N", "Ga", "N", "Ga", "N", "Ga", "N", "Ga", "N", "Ga", "N", "Ga", "N", "Ga", "N", "Ga", "N", "Ga", "N", "Ga", "N", "Ga", "N", "Ga", "N", "Ga", "N", "Ga", "N", "Ga", "N", "Ga", "N", "Ga", "N", "Ga", "N", "Ga", "N", "Ga", "Ga", "N", "N", "Ga", "N", "Ga", "N", "Ga", "N", "N", "N", "Ga", "Ga", "N", "Ga", "Ga", "N", "Ga", "N", "Ga", "N", "Ir", "Mo", "Ir", "Ir", "Mo", "Ir", "Ir", "Ir", "Ir", "Ir", "Ir", "Ir", "Ir", "Mo", "Ir", "Mo", "Mo", "Mo", "Ir", "Ir", "Ir", "Ir", "Ir", "Ir", "Ir", "Ir", "Mo", "Mo", "Ir", "Ir", "Ir", "Ir"], "cartesian_positions_angstrom": [[-0.029, 1.155, -14.656], [-2.392, 5.055, -14.644], [-4.774, 3.754, -14.612], [-7.228, 5.041, -14.651], [-7.218, 2.454, -14.637], [-4.803, 1.185, -14.63], [-0.054, 3.694, -14.571], [-2.448, 2.452, -14.545], [-6.33, 3.823, -12.524], [-6.399, 1.162, -12.513], [-3.92, 5.061, -12.496], [-8.782, 5.093, -12.498], [-1.54, 1.12, -12.432], [-1.613, 3.637, -12.172], [-4.144, 2.482, -12.159], [-8.582, 2.51, -12.109], [-4.728, 3.146, -10.153], [-4.746, 5.14, -10.132], [-8.022, 5.176, -10.107], [-8.034, 3.182, -10.127], [-1.596, 3.372, -10.123], [-1.58, 0.156, -10.053], [-6.378, 2.544, -9.287], [-6.375, 0.588, -9.254], [-3.16, 2.607, -9.196], [-0.034, 2.616, -9.185], [-3.198, 0.666, -9.134], [-9.558, 0.678, -9.1], [-6.377, 3.213, -7.427], [-6.376, 5.172, -7.375], [-3.181, 3.243, -7.351], [-3.186, 5.193, -7.318], [-0.011, 3.247, -7.34], [-0.003, 5.195, -7.299], [-4.798, 0.634, -6.443], [-7.951, 0.636, -6.437], [-4.79, 2.593, -6.459], [-7.963, 2.594, -6.456], [-1.599, 0.646, -6.406], [-1.597, 2.6, -6.419], [-4.786, -0.001, -4.598], [-4.786, 3.234, -4.614], [-1.595, -0.0, -4.579], [-1.595, 3.241, -4.589], [-7.965, -0.001, -4.595], [-7.968, 3.235, -4.612], [-6.377, 2.599, -3.682], [-6.377, 0.642, -3.682], [-3.188, 2.599, -3.682], [-3.188, 0.642, -3.682], [0.0, 2.599, -3.682], [0.0, 0.642, -3.682], [-3.188, 0.002, -1.841], [-3.188, 3.239, -1.841], [0.0, 0.002, -1.841], [0.0, 3.239, -1.841], [-6.377, 0.002, -1.841], [-6.377, 3.239, -1.841], [-4.783, 2.599, -0.92], [-4.783, 0.642, -0.92], [-1.594, 2.599, -0.92], [-1.594, 0.642, -0.92], [-7.971, 2.599, -0.92], [-7.971, 0.642, -0.92], [-1.594, 0.002, 0.92], [-1.594, 3.239, 0.92], [-7.971, 0.002, 0.92], [-7.971, 3.239, 0.92], [-4.783, 0.002, 0.92], [-4.783, 3.239, 0.92], [-3.188, 2.599, 1.841], [-3.188, 0.642, 1.841], [0.0, 2.599, 1.841], [0.0, 0.642, 1.841], [-6.377, 2.599, 1.841], [-6.377, 0.642, 1.841], [0.0, 0.002, 3.682], [0.0, 3.239, 3.682], [-6.377, 0.002, 3.682], [-6.377, 3.239, 3.682], [-3.188, 0.002, 3.682], [-3.188, 3.239, 3.682], [-1.599, 2.598, 4.595], [-1.598, 0.64, 4.612], [-7.969, 2.599, 4.579], [-7.971, 0.646, 4.588], [-4.778, 2.598, 4.598], [-4.78, 0.639, 4.614], [-7.969, 5.204, 6.419], [-7.966, 3.251, 6.406], [-1.603, 5.197, 6.457], [-4.774, 5.196, 6.459], [-1.614, 3.24, 6.436], [-4.767, 3.238, 6.442], [0.004, 2.608, 7.298], [-9.556, 0.659, 7.339], [-6.379, 2.605, 7.316], [-6.384, 0.654, 7.35], [-3.189, 2.584, 7.375], [-3.189, 0.624, 7.429], [-0.007, 3.291, 9.097], [-6.366, 3.276, 9.131], [-9.53, 5.228, 9.186], [-6.404, 5.217, 9.194], [-3.191, 3.197, 9.252], [-3.188, 5.153, 9.29], [-7.982, 2.77, 10.049], [-7.969, 0.792, 10.12], [-1.54, 2.593, 10.102], [-1.531, 0.599, 10.129], [-4.818, 2.553, 10.132], [-4.84, 0.559, 10.157], [-0.987, 5.135, 12.117], [-7.955, 1.062, 12.165], [-5.433, 5.112, 12.173], [-8.034, 3.738, 12.43], [-3.166, 3.785, 12.507], [-0.79, 2.52, 12.494], [-5.645, 2.499, 12.491], [-3.242, 1.252, 12.519], [-7.121, 5.077, 14.534], [-9.517, 1.128, 14.572], [-4.767, 3.811, 14.625], [-2.349, 5.078, 14.631], [-2.342, 2.473, 14.647], [-4.794, 1.187, 14.61], [-7.175, 2.484, 14.641], [-9.539, 3.781, 14.652], [-3.174, 3.787, 16.864], [-7.95, 1.177, 16.829], [-0.784, 5.084, 16.86], [-5.573, 2.491, 16.853], [-7.956, 3.787, 16.845], [-3.186, 1.189, 16.859], [-0.781, 2.468, 16.848], [-5.577, 5.077, 16.861], [-2.376, 5.086, 19.077], [-7.151, 2.491, 19.084], [0.017, 3.787, 19.071], [-4.772, 1.179, 19.108], [-2.378, 2.471, 19.087], [-7.147, 5.079, 19.073], [-4.772, 3.788, 19.089], [0.024, 1.191, 19.077]]}, "structure_relaxed_in_r2scan": {"lattice_angstrom": [[0.0, 5.194, 0.0], [-9.565, 0.0, 0.0], [-3.15, -2.592, 35.916]], "species": ["Mo", "Ir", "Mo", "Ir", "Ir", "Ir", "Ir", "Ir", "Ir", "Mo", "Ir", "Ir", "Ir", "Mo", "Ir", "Ir", "N", "Ga", "Ga", "N", "N", "Ga", "Ga", "N", "Ga", "Ga", "N", "N", "N", "Ga", "N", "Ga", "N", "Ga", "N", "N", "Ga", "Ga", "N", "Ga", "Ga", "N", "Ga", "N", "Ga", "N", "Ga", "N", "Ga", "N", "Ga", "N", "Ga", "N", "Ga", "N", "Ga", "N", "Ga", "N", "Ga", "N", "Ga", "N", "Ga", "N", "Ga", "N", "Ga", "N", "Ga", "N", "Ga", "N", "Ga", "N", "Ga", "N", "Ga", "N", "Ga", "N", "Ga", "N", "Ga", "N", "Ga", "N", "Ga", "N", "Ga", "Ga", "N", "N", "Ga", "N", "Ga", "N", "Ga", "N", "N", "N", "Ga", "Ga", "N", "Ga", "Ga", "N", "Ga", "N", "Ga", "N", "Ir", "Mo", "Ir", "Ir", "Mo", "Ir", "Ir", "Ir", "Ir", "Ir", "Ir", "Ir", "Ir", "Mo", "Ir", "Mo", "Mo", "Mo", "Ir", "Ir", "Ir", "Ir", "Ir", "Ir", "Ir", "Ir", "Mo", "Mo", "Ir", "Ir", "Ir", "Ir"], "cartesian_positions_angstrom": [[-0.014, 1.204, -14.558], [-2.407, 5.086, -14.674], [-4.756, 3.791, -14.582], [-7.198, 5.077, -14.663], [-7.206, 2.496, -14.649], [-4.816, 1.204, -14.64], [-0.054, 3.769, -14.598], [-2.429, 2.486, -14.512], [-6.316, 3.814, -12.537], [-6.418, 1.185, -12.493], [-3.934, 5.102, -12.496], [-8.736, 5.11, -12.498], [-1.541, 1.094, -12.432], [-1.643, 3.66, -12.085], [-4.082, 2.528, -12.266], [-8.647, 2.553, -12.283], [-4.732, 3.124, -10.171], [-4.724, 5.113, -10.143], [-8.032, 5.134, -10.113], [-8.034, 3.15, -10.141], [-1.596, 3.386, -10.095], [-1.58, 0.19, -10.052], [-6.382, 2.534, -9.298], [-6.37, 0.574, -9.269], [-3.182, 2.602, -9.189], [-0.013, 2.609, -9.181], [-3.199, 0.665, -9.117], [-9.55, 0.674, -9.095], [-6.376, 3.21, -7.429], [-6.374, 5.168, -7.388], [-3.184, 3.241, -7.345], [-3.185, 5.192, -7.314], [-0.009, 3.244, -7.334], [-0.004, 5.193, -7.3], [-4.801, 0.631, -6.44], [-7.947, 0.632, -6.438], [-4.794, 2.587, -6.459], [-7.96, 2.588, -6.458], [-1.598, 0.646, -6.401], [-1.597, 2.597, -6.42], [-4.788, -0.003, -4.599], [-4.786, 3.233, -4.613], [-1.595, -0.001, -4.578], [-1.595, 3.242, -4.586], [-7.965, -0.002, -4.598], [-7.967, 3.235, -4.611], [-6.377, 2.599, -3.682], [-6.377, 0.642, -3.682], [-3.188, 2.599, -3.682], [-3.188, 0.642, -3.682], [0.0, 2.599, -3.682], [0.0, 0.642, -3.682], [-3.188, 0.002, -1.841], [-3.188, 3.239, -1.841], [0.0, 0.002, -1.841], [0.0, 3.239, -1.841], [-6.377, 0.002, -1.841], [-6.377, 3.239, -1.841], [-4.783, 2.599, -0.92], [-4.783, 0.642, -0.92], [-1.594, 2.599, -0.92], [-1.594, 0.642, -0.92], [-7.971, 2.599, -0.92], [-7.971, 0.642, -0.92], [-1.594, 0.002, 0.92], [-1.594, 3.239, 0.92], [-7.971, 0.002, 0.92], [-7.971, 3.239, 0.92], [-4.783, 0.002, 0.92], [-4.783, 3.239, 0.92], [-3.188, 2.599, 1.841], [-3.188, 0.642, 1.841], [0.0, 2.599, 1.841], [0.0, 0.642, 1.841], [-6.377, 2.599, 1.841], [-6.377, 0.642, 1.841], [0.0, 0.002, 3.682], [0.0, 3.239, 3.682], [-6.377, 0.002, 3.682], [-6.377, 3.239, 3.682], [-3.188, 0.002, 3.682], [-3.188, 3.239, 3.682], [-1.601, 2.596, 4.599], [-1.598, 0.639, 4.611], [-7.97, 2.597, 4.579], [-7.97, 0.646, 4.586], [-4.777, 2.595, 4.6], [-4.779, 0.637, 4.612], [-7.968, 5.197, 6.421], [-7.967, 3.246, 6.401], [-1.604, 5.189, 6.458], [-4.771, 5.187, 6.46], [-1.618, 3.233, 6.438], [-4.764, 3.231, 6.44], [0.004, 2.6, 7.301], [-9.556, 0.651, 7.334], [-6.38, 2.599, 7.315], [-6.38, 0.649, 7.346], [-3.191, 2.575, 7.389], [-3.189, 0.616, 7.43], [-0.015, 3.277, 9.095], [-6.365, 3.269, 9.118], [-9.552, 5.212, 9.182], [-6.382, 5.205, 9.19], [-3.195, 3.176, 9.27], [-3.182, 5.136, 9.299], [-7.985, 2.796, 10.053], [-7.969, 0.797, 10.095], [-1.532, 2.544, 10.113], [-1.531, 0.56, 10.143], [-4.84, 2.522, 10.144], [-4.832, 0.534, 10.174], [-0.917, 5.16, 12.285], [-7.925, 1.069, 12.084], [-5.488, 5.134, 12.269], [-8.027, 3.698, 12.433], [-3.151, 3.789, 12.495], [-0.834, 2.523, 12.501], [-5.632, 2.514, 12.497], [-3.253, 1.224, 12.538], [-7.139, 5.091, 14.512], [-9.514, 1.18, 14.6], [-4.752, 3.809, 14.642], [-2.362, 5.102, 14.65], [-2.371, 2.488, 14.665], [-4.812, 1.202, 14.583], [-7.161, 2.496, 14.675], [-9.553, 3.808, 14.56], [-3.174, 3.797, 16.869], [-7.947, 1.189, 16.812], [-0.792, 5.104, 16.839], [-5.578, 2.514, 16.866], [-7.953, 3.811, 16.818], [-3.186, 1.197, 16.862], [-0.788, 2.486, 16.839], [-5.576, 5.095, 16.858], [-2.361, 5.103, 19.079], [-7.139, 2.513, 19.051], [0.021, 3.796, 19.049], [-4.771, 1.188, 19.107], [-2.365, 2.485, 19.08], [-7.143, 5.094, 19.061], [-4.766, 3.81, 19.1], [0.033, 1.196, 19.056]]}}, {"contact_face": "(10-10)", "contact_strains_percent": [-3.1, -5.6], "area_angstrom2": 66.2, "formula": "Ga64Ir54Mo18N64", "electron_barrier_eV": 1.54, "hole_barrier_eV": 1.61, "interface_energy_J_per_m2": 2.15, "k_mesh": [6, 2, 1], "largest_force_eV_per_angstrom": 0.118, "relaxation_settled": true, "thickest_mixed_layer_angstrom": 0.0, "contact_atoms": 72, "contact_atoms_over_3.6_angstrom_from_the_semiconductors": 50, "structure_from_the_learned_potential": {"lattice_angstrom": [[0.0, 5.194, 0.0], [-12.754, 0.0, 0.0], [3.21, -2.568, 37.63]], "species": ["Ir", "Ir", "Ir", "Mo", "Mo", "Mo", "Ir", "Ir", "Ir", "Ir", "Ir", "Ir", "Ir", "Ir", "Ir", "Ir", "Ir", "Ir", "Ir", "Ir", "Ir", "Mo", "Mo", "Mo", "Ga", "Ga", "Ga", "Ga", "N", "N", "N", "N", "Ga", "Ga", "Ga", "N", "N", "N", "N", "Ga", "N", "N", "N", "Ga", "Ga", "Ga", "Ga", "N", "N", "N", "Ga", "Ga", "N", "N", "Ga", "Ga", "Ga", "N", "Ga", "N", "Ga", "N", "Ga", "N", "Ga", "N", "Ga", "N", "Ga", "N", "Ga", "N", "Ga", "N", "Ga", "N", "Ga", "N", "Ga", "N", "Ga", "N", "Ga", "N", "Ga", "N", "Ga", "N", "Ga", "N", "Ga", "N", "Ga", "N", "Ga", "N", "Ga", "N", "Ga", "N", "Ga", "N", "Ga", "N", "Ga", "N", "Ga", "N", "Ga", "N", "Ga", "N", "Ga", "N", "Ga", "N", "Ga", "N", "Ga", "N", "Ga", "Ga", "N", "N", "Ga", "Ga", "N", "N", "N", "Ga", "Ga", "Ga", "Ga", "N", "N", "N", "Ga", "N", "N", "N", "N", "Ga", "Ga", "Ga", "N", "N", "N", "N", "Ga", "Ga", "Ga", "Ga", "Mo", "Mo", "Mo", "Ir", "Ir", "Ir", "Ir", "Ir", "Ir", "Ir", "Ir", "Ir", "Ir", "Ir", "Ir", "Ir", "Ir", "Ir", "Mo", "Mo", "Mo", "Ir", "Ir", "Ir", "Ir", "Ir", "Ir", "Mo", "Mo", "Mo", "Ir", "Ir", "Ir", "Ir", "Ir", "Ir", "Ir", "Ir", "Ir", "Ir", "Ir", "Ir", "Mo", "Mo", "Mo", "Ir", "Ir", "Ir"], "cartesian_positions_angstrom": [[-3.213, 0.569, -15.644], [-11.709, 0.568, -15.587], [-7.469, 0.568, -15.582], [-3.213, 3.168, -15.562], [-11.708, 3.164, -15.493], [-7.47, 3.164, -15.492], [-1.089, 1.864, -14.82], [-5.333, 1.864, -14.817], [-1.089, 4.465, -14.807], [-5.336, 4.465, -14.804], [-9.588, 1.861, -14.728], [-9.588, 4.465, -14.716], [-3.211, 4.443, -13.162], [-3.21, 1.869, -13.158], [-11.721, 1.878, -13.109], [-7.454, 1.882, -13.107], [-11.726, 4.433, -13.099], [-7.452, 4.431, -13.094], [-1.083, 0.574, -12.462], [-5.34, 0.574, -12.458], [-9.587, 0.56, -12.297], [-1.217, 3.138, -12.044], [-5.195, 3.137, -12.038], [-9.617, 3.127, -11.893], [-8.08, 5.215, -10.17], [-11.051, 5.225, -10.171], [-4.825, 0.116, -10.138], [-1.556, 0.117, -10.136], [-1.529, 3.24, -10.124], [-4.854, 3.24, -10.123], [-10.98, 3.259, -10.115], [-8.147, 3.26, -10.113], [-12.596, 2.588, -9.263], [-6.538, 2.586, -9.258], [-3.192, 2.597, -9.257], [-12.67, 0.639, -9.215], [-6.462, 0.638, -9.212], [-3.192, 0.645, -9.218], [-9.565, 0.659, -9.051], [-9.559, 2.576, -9.015], [-12.728, 3.228, -7.408], [-3.19, 3.235, -7.421], [-6.403, 3.227, -7.403], [-12.722, 5.188, -7.369], [-6.409, 5.187, -7.368], [-3.19, 5.192, -7.365], [-9.565, 5.182, -7.266], [-9.566, 3.242, -7.226], [-1.586, 0.632, -6.47], [-4.792, 0.633, -6.469], [-1.584, 2.595, -6.481], [-4.793, 2.595, -6.479], [-11.174, 0.64, -6.399], [-7.958, 0.641, -6.398], [-11.179, 2.589, -6.395], [-7.952, 2.589, -6.393], [-4.785, 0.002, -4.607], [-4.783, 3.234, -4.631], [-1.592, 0.003, -4.608], [-1.594, 3.234, -4.632], [-11.164, -0.002, -4.572], [-11.168, 3.242, -4.576], [-7.966, -0.002, -4.572], [-7.964, 3.243, -4.575], [-6.377, 2.599, -3.682], [-6.377, 0.642, -3.682], [-3.188, 2.599, -3.682], [-3.188, 0.642, -3.682], [0.0, 2.599, -3.682], [0.0, 0.642, -3.682], [-9.565, 2.599, -3.682], [-9.565, 0.642, -3.682], [-3.188, 0.002, -1.841], [-3.188, 3.239, -1.841], [0.0, 0.002, -1.841], [0.0, 3.239, -1.841], [-9.565, 0.002, -1.841], [-9.565, 3.239, -1.841], [-6.377, 0.002, -1.841], [-6.377, 3.239, -1.841], [-4.783, 2.599, -0.92], [-4.783, 0.642, -0.92], [-1.594, 2.599, -0.92], [-1.594, 0.642, -0.92], [-11.16, 2.599, -0.92], [-11.16, 0.642, -0.92], [-7.971, 2.599, -0.92], [-7.971, 0.642, -0.92], [-1.594, 0.002, 0.92], [-1.594, 3.239, 0.92], [-11.16, 0.002, 0.92], [-11.16, 3.239, 0.92], [-7.971, 0.002, 0.92], [-7.971, 3.239, 0.92], [-4.783, 0.002, 0.92], [-4.783, 3.239, 0.92], [-3.188, 2.599, 1.841], [-3.188, 0.642, 1.841], [0.0, 2.599, 1.841], [0.0, 0.642, 1.841], [-9.565, 2.599, 1.841], [-9.565, 0.642, 1.841], [-6.377, 2.599, 1.841], [-6.377, 0.642, 1.841], [0.0, 0.002, 3.682], [0.0, 3.239, 3.682], [-9.565, 0.002, 3.682], [-9.565, 3.239, 3.682], [-6.377, 0.002, 3.682], [-6.377, 3.239, 3.682], [-3.188, 0.002, 3.682], [-3.188, 3.239, 3.682], [-1.598, 2.597, 4.573], [-1.602, 0.648, 4.575], [-11.155, 2.597, 4.573], [-11.152, 0.648, 4.575], [-7.973, 2.602, 4.608], [-7.972, 0.64, 4.63], [-4.78, 2.602, 4.608], [-4.782, 0.64, 4.631], [-11.14, 5.193, 6.394], [-1.613, 5.193, 6.395], [-1.607, 3.245, 6.398], [-11.145, 3.245, 6.399], [-4.772, 5.2, 6.48], [-7.981, 5.2, 6.48], [-7.98, 3.238, 6.469], [-4.773, 3.238, 6.469], [0.0, 0.654, 7.227], [0.001, 2.594, 7.268], [-6.376, 2.606, 7.365], [-9.596, 2.6, 7.37], [-3.155, 2.601, 7.369], [-9.591, 0.64, 7.406], [-3.163, 0.641, 7.406], [-6.377, 0.648, 7.418], [-12.751, 5.187, 9.016], [-12.752, 3.269, 9.052], [-6.376, 3.258, 9.216], [-3.102, 3.251, 9.213], [-9.648, 3.25, 9.214], [-6.376, 5.21, 9.255], [-9.724, 5.198, 9.262], [-3.028, 5.199, 9.262], [-11.337, 0.678, 10.114], [-1.415, 0.68, 10.114], [-4.715, 0.66, 10.123], [-8.038, 0.659, 10.123], [-4.741, 2.731, 10.135], [-8.008, 2.729, 10.137], [-11.266, 2.636, 10.173], [-1.484, 2.641, 10.174], [-0.01, 0.552, 11.893], [-4.392, 0.56, 12.041], [-8.368, 0.561, 12.04], [-0.001, 3.18, 12.294], [-8.507, 3.195, 12.456], [-4.25, 3.194, 12.457], [-10.618, 1.858, 13.09], [-2.139, 1.857, 13.092], [-10.621, 4.502, 13.11], [-2.136, 4.5, 13.112], [-6.378, 4.489, 13.157], [-6.379, 1.87, 13.158], [-0.002, 1.892, 14.708], [-0.001, 4.483, 14.724], [-4.255, 1.891, 14.8], [-8.503, 1.891, 14.8], [-8.5, 4.485, 14.814], [-4.256, 4.485, 14.815], [-2.121, 0.591, 15.493], [-10.638, 0.591, 15.493], [-6.379, 0.595, 15.562], [-10.636, 3.189, 15.579], [-2.122, 3.189, 15.58], [-6.379, 3.189, 15.64], [-4.253, 0.597, 17.207], [-8.505, 0.597, 17.207], [-0.002, 0.597, 17.149], [-4.251, 3.192, 17.197], [-8.507, 3.192, 17.197], [-0.002, 3.191, 17.145], [-6.378, 4.496, 18.04], [-10.633, 4.494, 17.997], [-2.124, 4.494, 17.998], [-6.378, 1.887, 18.04], [-10.633, 1.889, 17.998], [-2.124, 1.888, 18.0], [-4.256, 4.496, 19.626], [-8.501, 4.496, 19.625], [-0.002, 4.497, 19.583], [-4.256, 1.891, 19.628], [-8.501, 1.89, 19.626], [-0.002, 1.889, 19.586], [-6.379, 3.193, 20.482], [-10.628, 3.194, 20.43], [-2.13, 3.193, 20.431], [-6.379, 0.598, 20.478], [-10.63, 0.599, 20.418], [-2.128, 0.599, 20.42]]}, "structure_relaxed_in_r2scan": {"lattice_angstrom": [[0.0, 5.194, 0.0], [-12.754, 0.0, 0.0], [3.204, -2.584, 37.702]], "species": ["Ir", "Ir", "Ir", "Mo", "Mo", "Mo", "Ir", "Ir", "Ir", "Ir", "Ir", "Ir", "Ir", "Ir", "Ir", "Ir", "Ir", "Ir", "Ir", "Ir", "Ir", "Mo", "Mo", "Mo", "Ga", "Ga", "Ga", "Ga", "N", "N", "N", "N", "Ga", "Ga", "Ga", "N", "N", "N", "N", "Ga", "N", "N", "N", "Ga", "Ga", "Ga", "Ga", "N", "N", "N", "Ga", "Ga", "N", "N", "Ga", "Ga", "Ga", "N", "Ga", "N", "Ga", "N", "Ga", "N", "Ga", "N", "Ga", "N", "Ga", "N", "Ga", "N", "Ga", "N", "Ga", "N", "Ga", "N", "Ga", "N", "Ga", "N", "Ga", "N", "Ga", "N", "Ga", "N", "Ga", "N", "Ga", "N", "Ga", "N", "Ga", "N", "Ga", "N", "Ga", "N", "Ga", "N", "Ga", "N", "Ga", "N", "Ga", "N", "Ga", "N", "Ga", "N", "Ga", "N", "Ga", "N", "Ga", "N", "Ga", "N", "Ga", "Ga", "N", "N", "Ga", "Ga", "N", "N", "N", "Ga", "Ga", "Ga", "Ga", "N", "N", "N", "Ga", "N", "N", "N", "N", "Ga", "Ga", "Ga", "N", "N", "N", "N", "Ga", "Ga", "Ga", "Ga", "Mo", "Mo", "Mo", "Ir", "Ir", "Ir", "Ir", "Ir", "Ir", "Ir", "Ir", "Ir", "Ir", "Ir", "Ir", "Ir", "Ir", "Ir", "Mo", "Mo", "Mo", "Ir", "Ir", "Ir", "Ir", "Ir", "Ir", "Mo", "Mo", "Mo", "Ir", "Ir", "Ir", "Ir", "Ir", "Ir", "Ir", "Ir", "Ir", "Ir", "Ir", "Ir", "Mo", "Mo", "Mo", "Ir", "Ir", "Ir"], "cartesian_positions_angstrom": [[-3.206, 0.587, -15.686], [-11.695, 0.588, -15.633], [-7.47, 0.588, -15.633], [-3.207, 3.185, -15.539], [-11.69, 3.184, -15.457], [-7.474, 3.184, -15.454], [-1.075, 1.888, -14.835], [-5.337, 1.888, -14.833], [-1.077, 4.483, -14.82], [-5.335, 4.483, -14.818], [-9.582, 1.881, -14.725], [-9.583, 4.485, -14.709], [-3.205, 4.473, -13.182], [-3.205, 1.879, -13.199], [-11.722, 1.882, -13.117], [-7.442, 1.882, -13.114], [-11.733, 4.466, -13.089], [-7.432, 4.467, -13.086], [-1.09, 0.599, -12.45], [-5.32, 0.599, -12.448], [-9.584, 0.574, -12.275], [-1.205, 3.155, -12.066], [-5.204, 3.155, -12.064], [-9.582, 3.137, -11.954], [-8.1, 5.21, -10.177], [-11.038, 5.21, -10.171], [-4.845, 0.102, -10.134], [-1.541, 0.102, -10.133], [-1.528, 3.237, -10.142], [-4.86, 3.237, -10.142], [-10.987, 3.262, -10.103], [-8.15, 3.263, -10.103], [-12.591, 2.584, -9.264], [-6.547, 2.584, -9.263], [-3.194, 2.591, -9.265], [-12.666, 0.641, -9.202], [-6.473, 0.642, -9.202], [-3.193, 0.642, -9.224], [-9.568, 0.66, -9.03], [-9.567, 2.58, -9.025], [-12.732, 3.23, -7.402], [-3.191, 3.233, -7.422], [-6.402, 3.23, -7.401], [-12.72, 5.188, -7.372], [-6.415, 5.188, -7.372], [-3.191, 5.193, -7.376], [-9.567, 5.179, -7.264], [-9.567, 3.242, -7.215], [-1.59, 0.633, -6.468], [-4.791, 0.633, -6.467], [-1.585, 2.594, -6.487], [-4.796, 2.594, -6.486], [-11.178, 0.639, -6.388], [-7.957, 0.64, -6.388], [-11.178, 2.586, -6.398], [-7.956, 2.586, -6.398], [-4.786, 0.002, -4.616], [-4.782, 3.234, -4.628], [-1.592, 0.002, -4.616], [-1.595, 3.234, -4.629], [-11.164, -0.005, -4.576], [-11.169, 3.24, -4.57], [-7.967, -0.005, -4.576], [-7.962, 3.24, -4.57], [-6.377, 2.599, -3.682], [-6.377, 0.642, -3.682], [-3.188, 2.599, -3.682], [-3.188, 0.642, -3.682], [0.0, 2.599, -3.682], [0.0, 0.642, -3.682], [-9.565, 2.599, -3.682], [-9.565, 0.642, -3.682], [-3.188, 0.002, -1.841], [-3.188, 3.239, -1.841], [0.0, 0.002, -1.841], [0.0, 3.239, -1.841], [-9.565, 0.002, -1.841], [-9.565, 3.239, -1.841], [-6.377, 0.002, -1.841], [-6.377, 3.239, -1.841], [-4.783, 2.599, -0.92], [-4.783, 0.642, -0.92], [-1.594, 2.599, -0.92], [-1.594, 0.642, -0.92], [-11.16, 2.599, -0.92], [-11.16, 0.642, -0.92], [-7.971, 2.599, -0.92], [-7.971, 0.642, -0.92], [-1.594, 0.002, 0.92], [-1.594, 3.239, 0.92], [-11.16, 0.002, 0.92], [-11.16, 3.239, 0.92], [-7.971, 0.002, 0.92], [-7.971, 3.239, 0.92], [-4.783, 0.002, 0.92], [-4.783, 3.239, 0.92], [-3.188, 2.599, 1.841], [-3.188, 0.642, 1.841], [0.0, 2.599, 1.841], [0.0, 0.642, 1.841], [-9.565, 2.599, 1.841], [-9.565, 0.642, 1.841], [-6.377, 2.599, 1.841], [-6.377, 0.642, 1.841], [0.0, 0.002, 3.682], [0.0, 3.239, 3.682], [-9.565, 0.002, 3.682], [-9.565, 3.239, 3.682], [-6.377, 0.002, 3.682], [-6.377, 3.239, 3.682], [-3.188, 0.002, 3.682], [-3.188, 3.239, 3.682], [-1.599, 2.593, 4.575], [-1.603, 0.645, 4.568], [-11.155, 2.593, 4.575], [-11.151, 0.645, 4.568], [-7.974, 2.6, 4.614], [-7.971, 0.639, 4.626], [-4.78, 2.6, 4.614], [-4.783, 0.639, 4.626], [-11.142, 5.187, 6.396], [-1.611, 5.188, 6.396], [-1.61, 3.241, 6.386], [-11.143, 3.241, 6.385], [-4.771, 5.196, 6.484], [-7.982, 5.196, 6.484], [-7.978, 3.235, 6.464], [-4.776, 3.235, 6.464], [0.0, 0.651, 7.211], [0.0, 2.588, 7.261], [-6.377, 2.602, 7.371], [-9.601, 2.597, 7.368], [-3.152, 2.597, 7.368], [-9.589, 0.639, 7.397], [-3.164, 0.639, 7.397], [-6.377, 0.643, 7.417], [-12.753, 5.184, 9.021], [-12.754, 3.266, 9.026], [-6.377, 3.248, 9.217], [-3.096, 3.247, 9.196], [-9.658, 3.247, 9.196], [-6.377, 5.197, 9.26], [-9.731, 5.189, 9.26], [-3.022, 5.19, 9.259], [-11.335, 0.675, 10.097], [-1.418, 0.675, 10.097], [-4.711, 0.651, 10.134], [-8.043, 0.651, 10.134], [-4.726, 2.708, 10.125], [-8.028, 2.707, 10.124], [-11.283, 2.622, 10.169], [-1.47, 2.622, 10.168], [-0.002, 0.555, 11.948], [-4.377, 0.572, 12.057], [-8.379, 0.572, 12.058], [-0.001, 3.185, 12.265], [-8.492, 3.21, 12.436], [-4.263, 3.21, 12.437], [-10.605, 1.884, 13.075], [-2.151, 1.884, 13.076], [-10.614, 4.493, 13.103], [-2.142, 4.493, 13.104], [-6.377, 4.49, 13.187], [-6.378, 1.891, 13.17], [-0.001, 1.902, 14.696], [-0.001, 4.492, 14.71], [-4.249, 1.9, 14.806], [-8.507, 1.901, 14.805], [-8.509, 4.5, 14.82], [-4.247, 4.5, 14.82], [-2.109, 0.601, 15.443], [-10.647, 0.602, 15.442], [-6.378, 0.602, 15.525], [-10.643, 3.199, 15.618], [-2.113, 3.199, 15.618], [-6.378, 3.198, 15.671], [-4.253, 0.606, 17.194], [-8.504, 0.606, 17.193], [-0.001, 0.604, 17.12], [-4.25, 3.2, 17.216], [-8.506, 3.2, 17.216], [-0.002, 3.2, 17.171], [-6.378, 4.505, 18.075], [-10.63, 4.506, 18.031], [-2.126, 4.506, 18.031], [-6.378, 1.896, 18.074], [-10.631, 1.894, 18.029], [-2.126, 1.894, 18.029], [-4.254, 4.506, 19.656], [-8.503, 4.506, 19.655], [-0.002, 4.505, 19.612], [-4.254, 1.894, 19.657], [-8.503, 1.894, 19.656], [-0.002, 1.896, 19.612], [-6.378, 3.199, 20.515], [-10.627, 3.2, 20.471], [-2.129, 3.2, 20.471], [-6.379, 0.604, 20.566], [-10.63, 0.605, 20.492], [-2.127, 0.605, 20.494]]}}, {"contact_face": "(10-11)", "contact_strains_percent": [-1.6, -5.6], "area_angstrom2": 66.2, "formula": "Ga68Ir49Mo15N68", "electron_barrier_eV": 1.2, "hole_barrier_eV": 1.95, "interface_energy_J_per_m2": 2.59, "rough_electron_barriers_at_the_semiconductors_upper_and_lower_faces_from_the_field_in_its_middle_eV": [0.92, 1.49], "k_mesh": [6, 2, 1], "largest_force_eV_per_angstrom": 0.105, "relaxation_settled": true, "thickest_mixed_layer_angstrom": 0.0, "contact_atoms": 64, "contact_atoms_over_3.6_angstrom_from_the_semiconductors": 44, "structure_from_the_learned_potential": {"lattice_angstrom": [[0.0, 5.194, 0.0], [-12.754, 0.0, 0.0], [3.978, 1.32, 37.597]], "species": ["Ir", "Ir", "Mo", "Mo", "Ir", "Ir", "Mo", "Mo", "Ir", "Ir", "Ir", "Ir", "Ir", "Ir", "Ir", "Ir", "N", "N", "Ga", "Ga", "N", "N", "Ga", "Ga", "Ga", "Ga", "Ga", "Ga", "N", "N", "N", "N", "N", "N", "Ga", "Ga", "N", "N", "Ga", "Ga", "Ga", "N", "N", "Ga", "Ga", "Ga", "N", "N", "Ga", "N", "Ga", "N", "Ga", "N", "Ga", "N", "Ga", "N", "Ga", "N", "Ga", "N", "Ga", "N", "Ga", "N", "Ga", "N", "Ga", "N", "Ga", "N", "Ga", "N", "Ga", "N", "Ga", "N", "Ga", "N", "Ga", "N", "Ga", "N", "Ga", "N", "Ga", "N", "Ga", "N", "Ga", "N", "Ga", "N", "Ga", "N", "Ga", "N", "Ga", "N", "Ga", "N", "Ga", "N", "Ga", "N", "Ga", "N", "Ga", "N", "Ga", "N", "Ga", "Ga", "Ga", "Ga", "N", "N", "N", "N", "N", "N", "N", "Ga", "Ga", "N", "Ga", "Ga", "Ga", "Ga", "Ga", "Ga", "N", "N", "N", "N", "N", "N", "Ga", "Ga", "N", "N", "Ga", "Ga", "Ga", "Ga", "N", "N", "Ga", "N", "N", "Ga", "Mo", "Ir", "Mo", "Ir", "Ir", "Ir", "Ir", "Mo", "Ir", "Ir", "Ir", "Ir", "Ir", "Ir", "Ir", "Ir", "Ir", "Ir", "Mo", "Mo", "Mo", "Mo", "Ir", "Ir", "Ir", "Ir", "Ir", "Ir", "Ir", "Ir", "Ir", "Ir", "Ir", "Ir", "Mo", "Mo", "Mo", "Mo", "Ir", "Ir", "Ir", "Ir", "Ir", "Ir", "Ir", "Ir", "Ir", "Ir"], "cartesian_positions_angstrom": [[-3.42, 1.971, -14.253], [-9.8, 4.462, -14.207], [-9.741, 1.923, -14.208], [-3.379, 4.513, -14.177], [-12.451, 1.942, -13.719], [-6.07, 4.477, -13.716], [-6.095, 1.904, -13.602], [-12.476, 4.505, -13.591], [-8.1, 0.584, -12.654], [-1.729, 0.622, -12.65], [-8.086, 3.199, -12.38], [-1.723, 3.163, -12.366], [-10.782, 0.637, -12.224], [-4.382, 0.603, -12.214], [-4.503, 3.179, -12.045], [-10.886, 3.213, -12.037], [-7.982, 3.256, -10.246], [-1.604, 3.254, -10.24], [-1.632, 5.24, -10.22], [-8.005, 0.056, -10.215], [-4.766, 3.258, -10.035], [-11.135, 3.259, -10.031], [-4.795, 5.207, -9.914], [-11.16, 5.219, -9.906], [-0.037, 2.594, -9.273], [-6.416, 2.594, -9.276], [-3.141, 2.587, -9.221], [-9.51, 2.594, -9.214], [-0.057, 0.65, -9.177], [-6.436, 0.651, -9.169], [-3.151, 0.649, -9.12], [-9.525, 0.657, -9.113], [-0.014, 3.232, -7.402], [-6.392, 3.232, -7.402], [-0.027, 5.187, -7.334], [-6.403, 5.187, -7.333], [-9.548, 3.237, -7.365], [-3.172, 3.234, -7.369], [-3.169, 5.184, -7.305], [-9.544, 5.186, -7.299], [-4.788, 2.596, -6.467], [-11.17, 0.636, -6.443], [-4.791, 0.635, -6.442], [-11.164, 2.597, -6.466], [-1.588, 2.596, -6.437], [-7.962, 2.597, -6.435], [-1.59, 0.644, -6.404], [-7.966, 0.645, -6.401], [-4.784, -0.001, -4.598], [-4.784, 3.234, -4.617], [-1.592, -0.003, -4.577], [-1.593, 3.238, -4.6], [-11.162, -0.0, -4.597], [-11.161, 3.235, -4.616], [-7.969, -0.003, -4.576], [-7.97, 3.238, -4.598], [-6.377, 2.599, -3.682], [-6.377, 0.642, -3.682], [-3.188, 2.599, -3.682], [-3.188, 0.642, -3.682], [0.0, 2.599, -3.682], [0.0, 0.642, -3.682], [-9.565, 2.599, -3.682], [-9.565, 0.642, -3.682], [-3.188, 0.002, -1.841], [-3.188, 3.239, -1.841], [0.0, 0.002, -1.841], [0.0, 3.239, -1.841], [-9.565, 0.002, -1.841], [-9.565, 3.239, -1.841], [-6.377, 0.002, -1.841], [-6.377, 3.239, -1.841], [-4.783, 2.599, -0.92], [-4.783, 0.642, -0.92], [-1.594, 2.599, -0.92], [-1.594, 0.642, -0.92], [-11.16, 2.599, -0.92], [-11.16, 0.642, -0.92], [-7.971, 2.599, -0.92], [-7.971, 0.642, -0.92], [-1.594, 0.002, 0.92], [-1.594, 3.239, 0.92], [-11.16, 0.002, 0.92], [-11.16, 3.239, 0.92], [-7.971, 0.002, 0.92], [-7.971, 3.239, 0.92], [-4.783, 0.002, 0.92], [-4.783, 3.239, 0.92], [-3.188, 2.599, 1.841], [-3.188, 0.642, 1.841], [0.0, 2.599, 1.841], [0.0, 0.642, 1.841], [-9.565, 2.599, 1.841], [-9.565, 0.642, 1.841], [-6.377, 2.599, 1.841], [-6.377, 0.642, 1.841], [0.0, 0.002, 3.682], [0.0, 3.239, 3.682], [-9.565, 0.002, 3.682], [-9.565, 3.239, 3.682], [-6.377, 0.002, 3.682], [-6.377, 3.239, 3.682], [-3.188, 0.002, 3.682], [-3.188, 3.239, 3.682], [-1.597, 2.6, 4.594], [-1.597, 0.644, 4.595], [-11.16, 2.599, 4.593], [-11.158, 0.643, 4.601], [-7.969, 2.599, 4.59], [-7.972, 0.644, 4.594], [-4.78, 2.6, 4.601], [-4.782, 0.642, 4.608], [-7.969, 5.196, 6.417], [-1.604, 5.195, 6.418], [-11.156, 5.197, 6.43], [-4.776, 5.196, 6.438], [-7.965, 3.241, 6.438], [-1.607, 3.24, 6.443], [-11.161, 3.24, 6.443], [-4.773, 3.238, 6.456], [-0.011, 0.645, 7.325], [-6.383, 0.644, 7.344], [-9.553, 0.644, 7.353], [-9.56, 2.6, 7.335], [-0.013, 2.598, 7.341], [-3.182, 0.639, 7.37], [-6.371, 2.6, 7.351], [-3.183, 2.597, 7.385], [-0.034, 5.188, 9.137], [-6.392, 5.19, 9.158], [-9.54, 5.198, 9.18], [-3.161, 5.188, 9.199], [-0.021, 3.243, 9.188], [-9.556, 3.247, 9.191], [-6.373, 3.241, 9.21], [-3.179, 3.234, 9.258], [-11.176, 0.658, 9.986], [-4.797, 0.646, 10.038], [-11.172, 2.599, 10.056], [-7.974, 2.614, 10.088], [-1.577, 0.651, 10.124], [-7.95, 0.66, 10.133], [-4.783, 2.592, 10.152], [-1.574, 2.602, 10.186], [-11.278, 5.266, 11.778], [-4.846, 5.205, 11.813], [-11.16, 3.276, 11.853], [-7.96, 3.24, 11.967], [-1.465, 0.109, 12.014], [-4.886, 3.209, 12.015], [-1.5, 3.292, 12.016], [-7.908, 0.282, 12.054], [-6.559, 3.157, 13.165], [-3.156, 3.194, 13.267], [-9.83, 3.192, 13.334], [-12.646, 3.123, 13.332], [-9.759, 0.66, 13.569], [-3.367, 0.636, 13.573], [-6.036, 0.617, 13.914], [-12.404, 0.698, 14.05], [-8.03, 4.49, 15.05], [-1.625, 4.512, 15.039], [-8.009, 1.937, 15.084], [-1.667, 1.969, 15.075], [-10.648, 4.524, 15.629], [-4.333, 1.953, 15.606], [-4.32, 4.514, 15.608], [-10.642, 1.949, 15.658], [-6.319, 3.234, 16.773], [-12.7, 0.638, 16.744], [-6.334, 0.63, 16.72], [-12.721, 3.236, 16.736], [-8.907, 3.232, 17.279], [-2.619, 0.632, 17.224], [-8.962, 0.632, 17.301], [-2.579, 3.231, 17.284], [-10.991, 4.535, 18.398], [-4.62, 1.934, 18.391], [-10.988, 1.93, 18.403], [-4.614, 4.519, 18.393], [-7.22, 1.934, 18.945], [-0.846, 4.534, 18.925], [-7.218, 4.524, 18.944], [-0.841, 1.931, 18.934], [-9.258, 3.239, 20.038], [-2.883, 0.629, 20.023], [-9.268, 0.634, 20.057], [-2.887, 3.233, 20.055], [-11.889, 3.238, 20.607], [-5.504, 0.629, 20.61], [-11.898, 0.636, 20.595], [-5.516, 3.231, 20.604], [-1.191, 4.53, 21.686], [-7.547, 1.937, 21.721], [-1.172, 1.925, 21.717], [-7.56, 4.53, 21.699], [-10.162, 1.955, 22.201], [-3.783, 4.53, 22.255], [-10.158, 4.538, 22.249], [-3.781, 1.912, 22.204]]}, "structure_relaxed_in_r2scan": {"lattice_angstrom": [[0.0, 5.194, 0.0], [-12.754, 0.0, 0.0], [4.049, 1.289, 37.622]], "species": ["Ir", "Ir", "Mo", "Mo", "Ir", "Ir", "Mo", "Mo", "Ir", "Ir", "Ir", "Ir", "Ir", "Ir", "Ir", "Ir", "N", "N", "Ga", "Ga", "N", "N", "Ga", "Ga", "Ga", "Ga", "Ga", "Ga", "N", "N", "N", "N", "N", "N", "Ga", "Ga", "N", "N", "Ga", "Ga", "Ga", "N", "N", "Ga", "Ga", "Ga", "N", "N", "Ga", "N", "Ga", "N", "Ga", "N", "Ga", "N", "Ga", "N", "Ga", "N", "Ga", "N", "Ga", "N", "Ga", "N", "Ga", "N", "Ga", "N", "Ga", "N", "Ga", "N", "Ga", "N", "Ga", "N", "Ga", "N", "Ga", "N", "Ga", "N", "Ga", "N", "Ga", "N", "Ga", "N", "Ga", "N", "Ga", "N", "Ga", "N", "Ga", "N", "Ga", "N", "Ga", "N", "Ga", "N", "Ga", "N", "Ga", "N", "Ga", "N", "Ga", "N", "Ga", "Ga", "Ga", "Ga", "N", "N", "N", "N", "N", "N", "N", "Ga", "Ga", "N", "Ga", "Ga", "Ga", "Ga", "Ga", "Ga", "N", "N", "N", "N", "N", "N", "Ga", "Ga", "N", "N", "Ga", "Ga", "Ga", "Ga", "N", "N", "Ga", "N", "N", "Ga", "Mo", "Ir", "Mo", "Ir", "Ir", "Ir", "Ir", "Mo", "Ir", "Ir", "Ir", "Ir", "Ir", "Ir", "Ir", "Ir", "Ir", "Ir", "Mo", "Mo", "Mo", "Mo", "Ir", "Ir", "Ir", "Ir", "Ir", "Ir", "Ir", "Ir", "Ir", "Ir", "Ir", "Ir", "Mo", "Mo", "Mo", "Mo", "Ir", "Ir", "Ir", "Ir", "Ir", "Ir", "Ir", "Ir", "Ir", "Ir"], "cartesian_positions_angstrom": [[-3.483, 1.99, -14.298], [-9.861, 4.541, -14.272], [-9.816, 1.978, -14.142], [-3.443, 4.547, -14.122], [-12.495, 1.975, -13.769], [-6.105, 4.53, -13.763], [-6.178, 1.95, -13.544], [-12.553, 4.538, -13.551], [-8.145, 0.597, -12.645], [-1.76, 0.669, -12.63], [-8.077, 3.228, -12.366], [-1.735, 3.21, -12.397], [-10.862, 0.668, -12.228], [-4.433, 0.662, -12.207], [-4.546, 3.238, -12.066], [-10.905, 3.26, -12.061], [-7.967, 3.263, -10.235], [-1.595, 3.266, -10.245], [-1.619, 5.235, -10.209], [-7.996, 0.051, -10.201], [-4.75, 3.25, -10.027], [-11.128, 3.261, -10.028], [-4.78, 5.196, -9.923], [-11.131, 5.211, -9.906], [-0.031, 2.596, -9.284], [-6.401, 2.59, -9.275], [-3.126, 2.588, -9.224], [-9.503, 2.596, -9.217], [-0.041, 0.652, -9.182], [-6.425, 0.649, -9.17], [-3.138, 0.653, -9.117], [-9.507, 0.66, -9.102], [-0.01, 3.233, -7.401], [-6.386, 3.23, -7.396], [-0.02, 5.188, -7.346], [-6.396, 5.185, -7.34], [-9.542, 3.237, -7.359], [-3.165, 3.234, -7.364], [-3.164, 5.185, -7.311], [-9.537, 5.186, -7.299], [-4.781, 2.594, -6.47], [-11.164, 0.637, -6.439], [-4.786, 0.635, -6.44], [-11.161, 2.595, -6.47], [-1.582, 2.594, -6.438], [-7.958, 2.593, -6.434], [-1.582, 0.643, -6.403], [-7.958, 0.643, -6.395], [-4.784, -0.001, -4.601], [-4.784, 3.234, -4.614], [-1.591, -0.003, -4.582], [-1.592, 3.238, -4.595], [-11.162, -0.0, -4.601], [-11.161, 3.235, -4.614], [-7.968, -0.004, -4.578], [-7.969, 3.238, -4.593], [-6.377, 2.599, -3.682], [-6.377, 0.642, -3.682], [-3.188, 2.599, -3.682], [-3.188, 0.642, -3.682], [0.0, 2.599, -3.682], [0.0, 0.642, -3.682], [-9.565, 2.599, -3.682], [-9.565, 0.642, -3.682], [-3.188, 0.002, -1.841], [-3.188, 3.239, -1.841], [0.0, 0.002, -1.841], [0.0, 3.239, -1.841], [-9.565, 0.002, -1.841], [-9.565, 3.239, -1.841], [-6.377, 0.002, -1.841], [-6.377, 3.239, -1.841], [-4.783, 2.599, -0.92], [-4.783, 0.642, -0.92], [-1.594, 2.599, -0.92], [-1.594, 0.642, -0.92], [-11.16, 2.599, -0.92], [-11.16, 0.642, -0.92], [-7.971, 2.599, -0.92], [-7.971, 0.642, -0.92], [-1.594, 0.002, 0.92], [-1.594, 3.239, 0.92], [-11.16, 0.002, 0.92], [-11.16, 3.239, 0.92], [-7.971, 0.002, 0.92], [-7.971, 3.239, 0.92], [-4.783, 0.002, 0.92], [-4.783, 3.239, 0.92], [-3.188, 2.599, 1.841], [-3.188, 0.642, 1.841], [0.0, 2.599, 1.841], [0.0, 0.642, 1.841], [-9.565, 2.599, 1.841], [-9.565, 0.642, 1.841], [-6.377, 2.599, 1.841], [-6.377, 0.642, 1.841], [0.0, 0.002, 3.682], [0.0, 3.239, 3.682], [-9.565, 0.002, 3.682], [-9.565, 3.239, 3.682], [-6.377, 0.002, 3.682], [-6.377, 3.239, 3.682], [-3.188, 0.002, 3.682], [-3.188, 3.239, 3.682], [-1.598, 2.597, 4.596], [-1.597, 0.643, 4.593], [-11.16, 2.598, 4.595], [-11.158, 0.642, 4.6], [-7.971, 2.598, 4.591], [-7.972, 0.644, 4.593], [-4.78, 2.598, 4.604], [-4.782, 0.641, 4.606], [-7.974, 5.193, 6.42], [-1.609, 5.191, 6.42], [-11.158, 5.194, 6.432], [-4.779, 5.192, 6.441], [-7.971, 3.238, 6.434], [-1.612, 3.237, 6.441], [-11.164, 3.237, 6.441], [-4.776, 3.235, 6.456], [-0.014, 0.641, 7.318], [-6.387, 0.641, 7.336], [-9.558, 0.641, 7.354], [-9.565, 2.596, 7.341], [-0.017, 2.593, 7.342], [-3.185, 0.634, 7.37], [-6.378, 2.594, 7.351], [-3.187, 2.592, 7.393], [-0.038, 5.182, 9.133], [-6.398, 5.186, 9.158], [-9.547, 5.195, 9.193], [-3.174, 5.18, 9.208], [-0.028, 3.236, 9.181], [-9.566, 3.245, 9.19], [-6.383, 3.237, 9.197], [-3.184, 3.226, 9.26], [-11.187, 0.652, 9.99], [-4.807, 0.636, 10.035], [-11.181, 2.588, 10.057], [-7.98, 2.604, 10.081], [-1.581, 0.642, 10.119], [-7.955, 0.659, 10.127], [-4.797, 2.575, 10.152], [-1.58, 2.591, 10.191], [-11.309, 5.243, 11.782], [-4.85, 5.165, 11.814], [-11.171, 3.254, 11.851], [-7.97, 3.25, 11.95], [-1.466, 0.072, 11.997], [-4.924, 3.221, 11.964], [-1.476, 3.271, 12.023], [-7.896, 0.289, 12.063], [-6.6, 3.169, 13.175], [-3.143, 3.205, 13.276], [-9.83, 3.21, 13.344], [-12.632, 3.076, 13.355], [-9.783, 0.656, 13.55], [-3.36, 0.654, 13.536], [-6.023, 0.644, 13.936], [-12.42, 0.641, 14.087], [-8.037, 4.506, 15.038], [-1.64, 4.495, 15.03], [-8.044, 1.962, 15.065], [-1.678, 1.963, 15.067], [-10.632, 4.572, 15.666], [-4.317, 1.964, 15.61], [-4.307, 4.528, 15.62], [-10.668, 1.975, 15.616], [-6.327, 3.244, 16.748], [-12.687, 0.662, 16.79], [-6.335, 0.65, 16.683], [-12.726, 3.26, 16.676], [-8.912, 3.252, 17.257], [-2.603, 0.638, 17.234], [-8.946, 0.653, 17.317], [-2.559, 3.238, 17.286], [-10.982, 4.555, 18.405], [-4.605, 1.947, 18.386], [-10.982, 1.949, 18.412], [-4.604, 4.533, 18.387], [-7.194, 1.952, 18.931], [-0.825, 4.55, 18.925], [-7.202, 4.543, 18.924], [-0.816, 1.95, 18.934], [-9.227, 3.252, 20.044], [-2.852, 0.649, 20.017], [-9.26, 0.651, 20.053], [-2.879, 3.25, 20.068], [-11.864, 3.252, 20.638], [-5.483, 0.647, 20.64], [-11.868, 0.651, 20.599], [-5.48, 3.247, 20.576], [-1.158, 4.546, 21.682], [-7.512, 1.957, 21.703], [-1.148, 1.941, 21.71], [-7.516, 4.545, 21.691], [-10.13, 1.963, 22.214], [-3.759, 4.546, 22.266], [-10.123, 4.549, 22.256], [-3.757, 1.944, 22.223]]}}], "notes_on_the_results": {"notes": ["the search could add or remove atoms at the chemical potentials given, as if from a reservoir, and the interface energy includes what that gained; had the two crystals been their only source, with pure elements left over, the same cells would give 2.48 J/m², or less if those elements reacted in turn"]}, "run_times": ["structure search with the learned potential PET-MAD, 3 runs (144 to 200 atoms): 630 to 1,226 s each on 16 vCPUs (AMD EPYC, Intel Xeon).", "r²SCAN relaxation in our DFT code, 3 runs (144 to 200 atoms): 334 to 576 s each on 16 vCPUs (AMD EPYC, Intel Xeon).", "r²SCAN single point in our DFT code (144 atoms): 1,131 s on 16 vCPUs (Intel Xeon).", "r²SCAN single point in our DFT code, 2 runs (200 atoms): 298 to 349 s each on 16 vCPUs (AMD EPYC)."]}